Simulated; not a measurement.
{"formula": "BaAu2In2", "space_group": "Pnma", "property": "Bader charges", "method": {"name": "r²SCAN, with Bader's analysis of the density", "program": "our DFT code", "known_error": "In our tests on over 100 crystals, our DFT code's and VASP's mean charges of an element differed by 0.01 e in the median, and by about 0.3 e at most, in perchlorates, where our DFT code's match a calculation with all the electrons."}, "notes": ["Sites are numbered by element in the order of the structure's list, and are given only where an element's atoms differ by 0.05 e or more.", "A Bader charge is not an oxidation state: in a salt it's usually smaller, and in an alloy it also counts how the atoms share the space.", "Our own script averages the atoms' charges, and gives any maximum of the density on a bond between two like atoms of a non-metal or metalloid to those atoms.", "Electrons between the atoms, as in an electride, count as an atom's unless the density has a maximum there.", "The values leave out spin–orbit coupling."], "structure": {"cell": {"a": 8.861, "b": 4.775, "c": 12.409}, "sites": [["Ba", "4c", 0.2209, 0.25, 0.1654], ["Au", "4c", 0.4099, 0.25, 0.478], ["Au", "4c", 0.4693, 0.25, 0.8384], ["In", "4c", 0.1032, 0.25, 0.4506], ["In", "4c", 0.1373, 0.25, 0.8572]], "relaxed_in": "r²SCAN", "starting_structure": "a measured one from the Crystallography Open Database"}, "values": {"mean_charges_e": {"Ba": 1.33, "Au": -1.03, "In": 0.37}, "charges_of_unlike_sites_e": {"Au1": -0.91, "Au2": -1.15}, "mean_basin_volumes_Å3": {"Ba": 27.2, "Au": 29.0, "In": 23.0}}, "ground_state": {"method": "r²SCAN", "program": "our DFT code", "energy_above_hull_meV_per_atom": 0, "magnetic_order": "none"}, "run_times": {"this_property": ["Our DFT code, r²SCAN single point with Bader charges (20 atoms, 168 k-points): 28 s on 16 vCPUs (AMD EPYC)."]}}